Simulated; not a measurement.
{"film": "amorphous In–Ga–Zn oxide (In:Ga:Zn = 1:1:4)", "defect": "two H in an oxygen vacancy", "method": "Plane-wave PAW DFT in VASP 6.6.1, with the potentials In_d, Ga_d_GW, Zn, O and H, at 450 eV, in a periodic amorphous cell of about 72 metal atoms, made self-consistent at the one k-point (¼, ¼, ¼). Each run begins with a rough one in PBEsol, which in a charged cell gives a BRMIX warning, as it starts from neutral atoms. Every run is a single point at a structure that r²SCAN relaxed in our DFT code, in a cell that a learned potential had quenched. A defect's structure is a minimum from a search about one site. It needn't be the lowest there, nor its charge the stable one. The cell has one defect for about 100 O, and a uniform background cancels any charge. Its O are matched to the perfect film's by the least movement, which also names any vacant site, and a distance from the defect is from the nearest of that site and its H. r²SCAN and LAK are meta-GGAs, and HSE06 is a screened hybrid. A shift is a core electron's binding energy, as XPS sees it, less its element's mean in the perfect cell. An initial-state shift has no hole, and is that of the depth of r²SCAN's 1s level, for the metals too. A shift with the hole comes from the cost in total energy of taking an electron from one atom's O 1s, In 3d, Ga 2p or Zn 2p shell and out of the cell, while the valence electrons relax, without spin, and the atoms and the other core electrons are held. That cost less the 1s level's depth is set against its mean over eight O, or two atoms of that metal, drawn at random from the perfect cell, and the difference is added to the initial-state shift. A defect's cell is aligned with the perfect one on the levels of the half of the atoms that lie furthest from the defect. The atoms described are any hydroxyl's O, the nearest metal to any H on metal and, where electrons are trapped, the nearby metal or pair of metals whose spheres gain most s electrons in r²SCAN. Beside an H, those must also match the metals that hold the electrons in our DFT code. If that leaves no O or no metal, the most changed one is added, which is that within 4 Å whose 1s level the defect moves most, up or down. In, Ga and Zn count as bonded to O within 2.65, 2.35 and 2.5 Å, and to H within 2.45, 2.2 and 2.25, and H to O within 1.3.", "film's_making": "The film is modelled by 6 cubic, periodic and stoichiometric cells of 156 atoms, with no surface and no hydrogen of their own. A learned potential cooled each from a melt, at 10 K/ps from 1,900 to 700 K, at no pressure. 2 more of this film's cells were dropped for beginning to crystallise. r²SCAN relaxed the cells to zero pressure, though a cube keeps a shear stress of about 1 GPa, and aged them: it put a vacancy (neutral, and +2) or a proton at each O, or a hydride beside each metal atom, relaxed, undid that and relaxed again, and kept any form that was over 0.04 eV lower with no O–O or metal–metal bond. A wider search can still find lower ones. A sputtered or ALD film isn't made so, and its structure may differ.", "known_errors": "An initial-state shift can have the wrong sign beside a defect: in our first 450 or so defects, r²SCAN's hole added 0.4 to 1.0 eV at a hydroxyl, and took 0.3 to 1.0 eV from a metal with trapped electrons, 0.2 ± 0.1 from a hydride's metal and 0.1 ± 0.2 from an O beside a vacancy. Beside a charged defect that was alone, with no free carriers, the shifts would be roughly 0.2 eV higher for each positive charge and lower for each negative one, which can be 100% of them, and that isn't added. The few drawn atoms leave the zero of the shifts with a hole unsure by about 0.04 eV, or 8% of a shift of 0.5 eV. In five defects' cells, a cutoff of 600 eV or four k-points moved r²SCAN's shifts by at most 0.01 eV, or 2% of their mean size. Between gases, such shifts were within about 5% of those of PySCF with all electrons, though each metal had only two or three gases. No larger cell was tried, and no second code has repeated a film.", "lab_check": "Against hydroxyls' measured O 1s shifts in eight crystalline hydroxides and oxyhydroxides, r²SCAN's were 14% (0.16 eV) off on average, mostly too small, which passes our bar of 25%. LAK's and HSE06's were 12% off. In amorphous InGaZnO₄, ZnGa₂O₄ and ZnAl₂O₄, seven separations of O 1s from a metal's line, less the same in that metal's own oxide, were 92% (0.23 eV) off in r²SCAN, which misses that bar, though the sources themselves scatter by 0.1 to 0.3 eV. The shifts of metal–metal bonds in GaSe and InSe had the right sign and were 33% too small, but are too few for a test. No shift at a vacancy or a hydride was checked.", "series": "XPS shifts: pairs of H in oxygen vacancies in amorphous In–Ga–Zn oxide (In:Ga:Zn = 1:1:4)", "cell": {"name": "cell 3, site 145", "atoms_with_no_defect": "In12 Ga12 Zn48 O84", "side_Å": 12.46, "film's_density_g/cm³": 5.7}, "charge": "0", "hydrogen_is": "two H on metals", "metals_about_the_vacant_site_in_the_perfect_film": "GaZn2", "atoms_within_4_Å_of_the_defect_or_described_below,_by_their_numbers_in_this_cell,_xyz_in_Å": "the vacant site: -0.29 -0.23 -0.02; H 155: 0.00 0.00 0.00; H 156: -1.60 -1.32 -1.43; Zn 68: 0.48 0.60 -1.48; Zn 27: 0.39 0.71 1.51; Ga 12: -2.64 -0.57 -0.26; Zn 63: -1.74 -0.48 -2.93; Zn 49: -1.43 -3.26 -1.21; O 116: -4.28 -1.13 -0.80; O 86: -2.62 1.20 -0.61; O 134: -1.08 -3.42 0.55; O 77: -2.63 -1.21 1.46; O 112: -1.26 1.72 2.02; O 103: -1.85 -1.78 -4.36; O 73: 2.01 1.74 -1.38; O 89: 1.89 1.81 1.46; O 98: -0.05 -3.65 -2.50; O 95: -2.97 -3.92 -2.17; O 106: -0.57 1.06 -3.15; O 141: 1.51 -0.64 -2.71; O 92: 0.12 -0.42 3.18; Ga 18: -1.98 2.53 0.53; Zn 48: -1.91 -0.01 2.86; O 140: -3.32 0.51 -3.64; In 1: -4.79 -2.90 -1.84; Zn 66: 1.56 -2.54 -2.68; O 117: -0.79 3.59 -0.37; O 111: 3.78 -0.37 -0.07; Zn 69: -4.01 1.55 -2.12; Zn 52: 3.26 0.14 -1.97; In 6: -1.13 -3.81 -4.30; Zn 46: 1.67 -1.63 3.05; O 153: 1.96 -2.90 1.63; Zn 38: -3.77 -1.21 -4.63; Zn 58: 3.21 -2.14 0.34; Zn 35: 3.52 0.74 1.63; Ga 19: 2.83 2.80 -0.05", "atoms": [{"line": "O 1s of atom 116", "is": "the most changed O within 4 Å", "neighbours_(and_how_many_O_each_metal_has)": "Ga at 1.81 Å (3 O), Zn at 1.99 Å (5 O), In at 2.12 Å (5 O)", "from_the_defect_Å": 2.75, "in_the_perfect_film": "Ga at 1.84 Å (4 O), Zn at 1.94 Å (4 O), Zn at 2.00 Å (4 O), In at 2.41 Å (5 O)", "moved_from_there_Å": 1.85, "initial-state_shift_in_r²SCAN_eV": -0.39, "of_which_the_change_from_the_perfect_film_eV": -0.87, "shift_with_the_hole_eV": {"r²SCAN": -0.41, "LAK": -0.41, "HSE06": -0.39}}, {"line": "Zn 2p of atom 68", "is": "the nearest metal to an H on metal", "neighbours": "O at 1.91, 2.02 and 2.03 Å; H at 1.67 Å; nearest metal Zn at 2.86 Å", "from_the_defect_Å": 1.67, "in_the_perfect_film": "O at 1.90, 1.93, 2.01 and 2.03 Å; nearest metal Zn at 2.84 Å", "moved_from_there_Å": 0.14, "initial-state_shift_in_r²SCAN_eV": 0.69, "of_which_the_change_from_the_perfect_film_eV": 0.88, "shift_with_the_hole_eV": {"r²SCAN": 0.48, "LAK": 0.46, "HSE06": 0.48}}, {"line": "Ga 2p of atom 12", "is": "the nearest metal to an H on metal", "neighbours": "O at 1.81, 1.81 and 1.84 Å; H at 1.73 Å; nearest metal Zn at 2.72 Å", "from_the_defect_Å": 1.73, "in_the_perfect_film": "O at 1.82, 1.84, 1.84 and 1.86 Å; nearest metal Zn at 2.93 Å", "moved_from_there_Å": 0.6, "initial-state_shift_in_r²SCAN_eV": 0.69, "of_which_the_change_from_the_perfect_film_eV": 0.61, "shift_with_the_hole_eV": {"r²SCAN": 0.44, "LAK": 0.43, "HSE06": 0.5}}], "other_atoms_within_4_Å": {"columns": "the atom (and its neighbours), its distance from the defect in Å, its initial-state shift in r²SCAN, and the change in that from the perfect film, in eV", "rows": ["Zn 27 (3 O and 1 H, was 4 O) 1.71 0.65 0.74", "Zn 63 (3 O and 1 H, was 4 O) 1.73 1.06 0.85", "Zn 49 (3 O and 1 H, was 4 O) 1.96 0.67 0.76", "O 86 (Ga2Zn) 2.80 0.32 0.18", "O 134 (InZn2) 2.93 -0.54 0.08", "O 77 (InGaZn2) 2.94 0.46 -0.28", "O 112 (GaZn3) 2.94 0.38 0.11", "O 103 (InZn3) 2.98 0.21 0.19", "O 73 (InGaZn2) 2.99 -0.29 0.04", "O 89 (GaZn3) 3.00 -0.42 -0.04", "O 98 (InZn3) 3.00 0.49 0.09", "O 95 (InGaZn, was In2GaZn) 3.04 0.46 0.18", "O 106 (Zn4) 3.11 0.10 0.09", "O 141 (Zn4) 3.17 -0.14 0.19", "O 92 (Zn4) 3.21 0.43 0.02", "Ga 18 (4 O) 3.26 -0.01 0.05", "Zn 48 (4 O) 3.31 0.39 -0.13", "O 140 (Zn4) 3.35 -0.14 0.21", "In 1 (5 O) 3.58 -0.08 -0.48", "Zn 66 (4 O) 3.62 -0.08 0.11", "O 117 (InGaZn) 3.70 -0.17 0.04", "O 111 (Zn4) 3.80 -0.53 -0.07", "Zn 69 (4 O) 3.81 0.17 0.04", "Zn 52 (5 O) 3.81 -0.48 0.04", "In 6 (5 O, was 6 O) 3.83 0.08 0.08", "Zn 46 (4 O) 3.84 0.26 -0.06", "O 153 (Zn4) 3.86 -0.38 -0.02", "Zn 38 (4 O) 3.87 -0.05 0.04", "Zn 58 (4 O) 3.87 -0.41 0.00", "Zn 35 (5 O) 3.95 -0.37 -0.09", "Ga 19 (5 O) 3.99 -0.38 -0.05"]}, "initial-state_shifts_in_r²SCAN_of_the_cell's_83_O": {"mean_change_from_the_perfect_film_of_the_17_within_4_Å_eV": 0.01, "greatest_eV": {"here": 0.67, "at_the_same_sites_in_the_perfect_film": 0.78}, "number_over_+0.8_eV": {"here": 0, "at_the_same_sites_in_the_perfect_film": 0}}, "mean_seconds_for_one_hole_on_16_vCPUs,_with_the_last_two_starting_from_r²SCAN's_orbitals": {"the start in PBEsol": 231, "r²SCAN": 380, "LAK": 344, "HSE06": 2621}, "run_times": ["r²SCAN ground state, with core levels and field gradients, in VASP, 2 runs (156 to 157 atoms): 449 to 456 s each on 16 vCPUs (AMD EPYC).", "single points with a core hole in r²SCAN, then LAK, then HSE06, in VASP, 3 runs (157 atoms): 3,072 to 4,334 s each on 16 vCPUs (AMD EPYC, Intel Xeon).", "LAK ground state, with core levels and field gradients, in VASP (157 atoms): 494 s on 16 vCPUs (AMD EPYC).", "HSE06 ground state, with core levels and field gradients, in VASP (157 atoms): 2,002 s on 16 vCPUs (AMD EPYC)."]}